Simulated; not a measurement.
{"formula": "Ti3Ni2Pd", "space_group": "P4/mmm", "property": "optical response and colour of a metal", "method": {"name": "r²SCAN", "program": "dft", "known_error": "In our tests on 21 metals, its reflectance near 633 nm missed the measured one by 4 percentage points in the median, but by 19 to 28 in copper, TiN and AuAl₂, and in an earlier test by 38 in VN."}, "notes": ["The spectrum is that of independent particles, without local fields or spin–orbit coupling. The free electrons' damping isn't calculated, but taken as 0.1 eV. The transitions between bands are smeared by 0.1 eV, and their lifetimes, which would smooth peaks and dips, are left out.", "A reflectance is a flat surface's at normal incidence, and the colour is that of its mirror reflection in daylight. They and ε are means over polarisations. The film is free-standing and has that mean ε, and the sunlight is AM1.5G. The sphere is far smaller than the wavelength, and a value for a range is a mean over photon energy. The dip is the lowest clear local minimum from 390 to 750 nm, and its place is only rough.", "These are the figures of the magnetic order that is given, and can change much with that order. The plasma energy and colour can be far off if the moments are false.", "The lowest plasmon is taken as the first energy at which ε₁ rises through zero with an ε₂ under 2, or under 5 if that zero is sharp. The strongest peak of energy loss can lie far higher. Over 8 eV ε₁ often grazes zero, so the plasmon can be many eV wide, and another zero could have counted. Its energy hasn't been tested against measurement.", "The remaining notes are on the crystal's structure and ground state.", "r²SCAN can give a metal moments that are too large, or that the real one lacks, and can choose the wrong order."], "caution": "The crystal's structure or ground state is in some doubt; see the notes after the results.", "values": {"unscreened_plasma_energy_of_free_electrons_eV": 3.41, "least_unscreened_plasma_energy_over_polarisations_eV": 1.44, "polarisation_of_plasmon_and_onset": "across c", "lowest_plasmon_eV": 13.47, "interband_onset_eV": null, "reflectance_percent": {"450 nm": 46, "550 nm": 42, "633 nm": 44, "650 nm": 46}, "permittivity_at_633_nm": {"ε1": 1.1, "ε2": 12}, "dip_in_reflectance": {"wavelength_nm": 550, "reflectance_percent": 42}, "interband_ε2": {"0.5 eV": 134, "0.75 eV": 67, "1 eV": 38, "1.25 eV": 25, "1.5 eV": 15, "2 eV": 12, "3 eV": 17, "5 eV": 11}, "colour_CIELAB": {"L*": 71, "a*": 3, "b*": -3, "C*": 4}, "sunlight_absorbed_by_an_opaque_piece_percent": 42, "daylight_through_a_10_nm_film_percent": 33, "width_of_hyperbolic_range_eV": 0.0, "absorption_of_a_small_sphere_in_water_um2_per_um3": {"400 to 700 nm": 14, "700 to 1350 nm": 6.6}, "mean_interband_ε2_from_800_to_2500_nm": 48}, "structure": {"cell": {"a": 2.912, "c": 10.035}, "sites": [["Ti", "1a", 0, 0, 0], ["Ti", "2g", 0, 0, 0.3137], ["Ni", "2h", 0.5, 0.5, 0.1422], ["Pd", "1d", 0.5, 0.5, 0.5]], "relaxed_in": "r²SCAN", "starting_structure": "a calculated one from the Alexandria database"}, "ground_state": {"method": "r²SCAN", "program": "dft", "energy_above_hull_meV_per_atom": 51, "magnetic_order": "antiferromagnetic", "kind_of_order_is_decided_in_this_method": false}, "notes_on_the_results": {"notes": ["The free electrons' plasma energy is 3.41 eV (4.1 across c and 1.4 along c). The plasmon is given for light polarised across c, where the crystal conducts best. That polarisation's ε₁ first rises through zero at 1.82 eV, but with an ε₂ of 14 that is too damped to count as a plasmon. The lowest zero that is sharp, or has little loss, is the plasmon at 13.47 eV. By axis, the lowest plasmons are: none under 8 eV (a zero at 1.82 eV is too damped) across c and 7.82 eV (a zero at 1.98 eV is too damped) along c.", "Up to 8 eV, the mean ε₂ of the transitions between bands has a local peak of 18 at 3.2 eV. For light polarised across c, the ε₂ of the transitions between bands is already over 1 at 0.3 eV, the lowest energy that is looked at, so no onset is given. A clear window, in which it stays under 1 just above the plasmon, is looked for only where the plasmon lies under 5 eV.", "At 633 nm, by axis, ε is 1.8 + 13i across c and −0.35 + 10i along c.", "Between 0.5 and 5 eV, a small sphere of it in water absorbs with its most prominent peak at 1.92 eV, where its cross-section for each volume is 15 μm² per μm³ and ε is −1.2 + 10i for the polarisation that absorbs most. By 5 eV that cross-section has risen further, to 43. The sphere's plasmon needs ε₁ near −3.5 and a small ε₂.", "From 3.31 eV to 4.41 eV, ε₁ is negative for one polarisation and positive for another, and that is the widest of several such stretches. But to count as hyperbolic it has to be larger in size than ε₂ in both, and no such range is 0.05 eV wide. Within that stretch it comes nearest at 4.28 eV, where ε is −2.9 + 14i across c and 1.6 + 15i along c.", "The remaining notes are on the crystal's structure and ground state.", "The magnetic order is undecided, since the lowest states are too close to rank with confidence."]}, "run_times": {"this_property": ["r²SCAN single point with independent-particle optics (12 atoms, 576 k-points, 288-point k-mesh for the optics, 206 bands, k·p interpolation between the k-points, spin-polarised): 1.9 min on 16 vCPUs (AMD EPYC)."]}}